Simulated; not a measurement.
{"formula": "Ba3Pd4Sn2", "space_group": "C2/m", "property": "Mössbauer parameters", "of": {"nucleus": "119Sn"}, "method": {"name": "r²SCAN", "program": "dft", "known_error": "In our tests its isomer shifts missed 27 measured ones by 0.12 mm/s on average, and its splittings were typically a quarter off, and too large for tin(II)."}, "notes": ["The parameters are for atoms at rest. Velocities are for the γ ray of 23.87 keV. The splitting has the sign of eQVzz, for the excited level's tabulated quadrupole moment Q of −132 mb (Stone, IAEA, INDC(NDS)-0833, 2021).", "The isomer shift is against CaSnO₃ or SnO₂, from the density at the nucleus by a straight line that is fitted to the measured shifts of 27 sites. How well it ranks similar crystals hasn't been tested.", "Spin–orbit coupling is left out, which can move the gradients at and beside Sn. In our tests it moved some heavy elements' by next to nothing, and Bi's in Bi₂Se₃ by over half.", "Where the asymmetry is near 1, the signs and Vzz's axis say little."], "structure": {"cell": {"a": 12.624, "b": 4.66, "c": 9.423, "beta": 110.19}, "sites": [["Ba", "2a", 0, 0, 0], ["Ba", "4i", 0.3693, 0, 0.3042], ["Pd", "4i", 0.1755, 0, 0.4411], ["Pd", "4i", 0.2748, 0, 0.9356], ["Sn", "4i", 0.3522, 0, 0.7027]], "relaxed_in": "r²SCAN", "starting_structure": "a calculated one from the Alexandria database"}, "values": {"sites": {"Sn": {"isomer_shift_mm_per_s": 1.89, "quadrupole_splitting_mm_per_s": -0.57, "Vzz_1e21_V_per_m2": 6.04, "asymmetry": 0.93, "Vzz_axis": "at 78° to its shortest bond (to Pd)"}}}, "ground_state": {"method": "r²SCAN", "program": "dft", "energy_above_hull_meV_per_atom": 80, "magnetic_order": "none"}, "notes_on_the_results": {"notes": ["By Löwdin's projections, Sn's valence shell holds 1.38 s and 2.87 p electrons, of which the p orbital along the axis of Vzz holds 0.93 electrons, and the two across it 0.97 each on average. These counts move charge from anions to cations, so they compare only between sites with like neighbours, and to about 0.03 electron. In our tests an imbalance of under 0.2 electron followed the gradient poorly. In a few test crystals an s electron was worth about +3.6 mm/s of shift, and a p electron −0.4.", "The remaining notes are on the crystal's structure and ground state.", "Another structure of this formula, one from Alexandria in space group C2/m too but with its atoms arranged differently, lies 34 meV per atom below the crystal."]}, "run_times": {"this_property": ["r²SCAN single point with electric field gradients, 2 runs (9 atoms): 34 s (768 k-points) and 48 s (1,680 k-points) on 16 vCPUs (Intel Xeon).", "r²SCAN single point (9 atoms, 392 k-points): 27 s on 16 vCPUs (Intel Xeon).", "Together these used 29 vCPU-minutes."]}}